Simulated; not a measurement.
{"formula": "BaAg2SnSe2S2", "space_group": "C2", "property": "infrared spectrum", "method": {"name": "r²SCAN+rVV10, from the harmonic vibrations at Γ and the Born charges, with the response to a field in r²SCAN", "program": "dft", "known_error": "In our tests of r²SCAN on 200 measured infrared and Raman lines of 41 crystals, half of the frequencies were within 1.6% and nine in ten within 7%, soft ones worst, but no intensity was compared with a measurement."}, "notes": ["By symmetry, the optical modes are 10A + 11B, seen in both Raman and infrared spectra.", "Only a few kinds of bond are examined in naming a mode's motion, so it may also stretch others.", "The lines are at their harmonic, transverse frequencies. Stability away from Γ wasn't calculated. Intensities are areas, averaged over directions and for a mole of the formula as it's written. A relative one has the largest as 100. Brackets give the direction of the field that is absorbed. Only the main shares of the kinetic energy are given.", "The values leave out spin–orbit coupling.", "The remaining notes are on the crystal's structure and ground state.", "r²SCAN+rVV10 puts Cu's and Ag's filled d levels too high, so such a compound's gap is typically 0.6 to 1.1 eV too narrow, and can close."], "values": {"infrared_active_lines": 21, "strongest_line_cm-1": 344, "its_intensity_km_per_mol": 300, "total_intensity_km_per_mol": 1570, "highest_polar_longitudinal_frequency_cm-1": 361, "lines": [{"frequency_cm-1": 39, "symmetry": "B (⊥ b)", "relative_intensity": 0, "raman_active": true, "kinetic_energy": "Ag 46%, Ba 33%, Se 19%"}, {"frequency_cm-1": 48, "symmetry": "A (∥ b)", "relative_intensity": 1, "raman_active": true, "kinetic_energy": "Ag 56%, Ba 19%"}, {"frequency_cm-1": 49, "symmetry": "B (⊥ b)", "relative_intensity": 0, "raman_active": true, "kinetic_energy": "Ag 66%, Ba 20%"}, {"frequency_cm-1": 54, "symmetry": "B (⊥ b)", "relative_intensity": 5, "raman_active": true, "kinetic_energy": "Ag 58%, Ba 19%"}, {"frequency_cm-1": 61, "symmetry": "A (∥ b)", "relative_intensity": 7, "raman_active": true, "kinetic_energy": "Ag 78%"}, {"frequency_cm-1": 66, "symmetry": "A (∥ b)", "relative_intensity": 18, "raman_active": true, "kinetic_energy": "Ag 51%, Ba 19%, Se 16%"}, {"frequency_cm-1": 77, "symmetry": "A (∥ b)", "relative_intensity": 1, "raman_active": true, "kinetic_energy": "Ag 40%, Sn 25%, Se 23%"}, {"frequency_cm-1": 89, "symmetry": "B (⊥ b)", "relative_intensity": 8, "raman_active": true, "kinetic_energy": "Ba 40%, Sn 28%, Se 23%"}, {"frequency_cm-1": 109, "symmetry": "B (⊥ b)", "relative_intensity": 4, "raman_active": true, "kinetic_energy": "Sn 45%, Ba 17%"}, {"frequency_cm-1": 114, "symmetry": "A (∥ b)", "relative_intensity": 16, "raman_active": true, "kinetic_energy": "Se 77%, Ba 22%"}, {"frequency_cm-1": 120, "symmetry": "B (⊥ b)", "relative_intensity": 34, "raman_active": true, "kinetic_energy": "Se 52%, Ba 24%, S 16%"}, {"frequency_cm-1": 145, "symmetry": "A (∥ b)", "relative_intensity": 11, "raman_active": true, "kinetic_energy": "S 72%, Se 19%"}, {"frequency_cm-1": 156, "symmetry": "B (⊥ b)", "relative_intensity": 71, "raman_active": true, "kinetic_energy": "S 57%, Se 21%"}, {"frequency_cm-1": 159, "symmetry": "A (∥ b)", "relative_intensity": 8, "raman_active": true, "kinetic_energy": "Se 44%, S 39%, Ag 15%"}, {"frequency_cm-1": 168, "symmetry": "B (⊥ b)", "relative_intensity": 26, "raman_active": true, "kinetic_energy": "Se 50%, Ag 23%, S 22%"}, {"frequency_cm-1": 220, "symmetry": "A (∥ b)", "relative_intensity": 24, "raman_active": true, "kinetic_energy": "Se 69%, Sn 24%"}, {"frequency_cm-1": 236, "symmetry": "B (⊥ b)", "relative_intensity": 78, "raman_active": true, "kinetic_energy": "Se 48%, Sn 35%"}, {"frequency_cm-1": 245, "symmetry": "A (∥ b)", "relative_intensity": 36, "raman_active": true, "kinetic_energy": "S 71%, Ag 21%", "motion": "stretches Ag–S"}, {"frequency_cm-1": 252, "symmetry": "B (⊥ b)", "relative_intensity": 18, "raman_active": true, "kinetic_energy": "S 69%", "motion": "stretches Ag–S"}, {"frequency_cm-1": 334, "symmetry": "A (∥ b)", "relative_intensity": 57, "raman_active": true, "kinetic_energy": "S 87%", "motion": "stretches Sn–S"}, {"frequency_cm-1": 344, "symmetry": "B (⊥ b)", "relative_intensity": 100, "raman_active": true, "kinetic_energy": "S 80%, Sn 20%", "motion": "stretches Sn–S"}]}, "structure": {"cell": {"a": 10.749, "b": 7.295, "c": 7, "beta": 130.13}, "sites": [["Ag", "4c", 0.183, 0, 0.1677], ["Ba", "2a", 0, 0.4966, 0], ["Sn", "2b", 0, 0.0166, 0.5], ["Se", "4c", 0.1719, 0.8072, 0.465], ["S", "4c", 0.1713, 0.2009, 0.8723]], "relaxed_in": "r²SCAN+rVV10", "starting_structure": "a calculated one from the Open Quantum Materials Database"}, "ground_state": {"method": "r²SCAN+rVV10", "program": "dft", "energy_above_hull_meV_per_atom": 4, "magnetic_order": "none"}, "notes_on_the_results": {"notes": ["The Born charges, as means over directions and each element's atoms, are 1.04 for Ag, 2.82 for Ba, 3.05 for Sn, −1.91 for Se and −2.07 for S. A line's dipole needn't follow from the mean Born charges, since their principal values run from 0.58 to 1.39 for Ag, from −2.38 to −1.53 for Se and from −2.69 to −1.51 for S."]}, "run_times": {"this_property": ["r²SCAN+rVV10 finite-difference Γ-point phonons with their ground state (8 atoms, 108 k-points): 1.8 min on 16 vCPUs (AMD EPYC).", "r²SCAN DFPT permittivity and Born charges with their ground state (8 atoms, 108 k-points, further k-points of its own for the field's response): 39 s on 16 vCPUs (AMD EPYC).", "Together these used 39 vCPU-minutes."]}}